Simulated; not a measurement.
{"formula": "FeNi2RhN", "space_group": "P4/mmm", "property": "band gap", "method": {"name": "HSE06, without phonons or spin–orbit coupling", "program": "dft", "known_error": "In our tests HSE06 left no gap in two magnets that are measured to have one of about 1 eV or more."}, "notes": ["The calculation keeps the crystal's symmetry, so it could miss a gap that needs orbitals or charges to order, or atoms to pair.", "Spin–orbit coupling, which is left out, can open a gap in a partly filled 4d or 5d shell.", "The remaining notes are on the crystal's structure and ground state.", "r²SCAN can give a metal moments that are too large, or that the real one lacks, and can choose the wrong order."], "caution": "The crystal's structure or ground state is in some doubt; see the notes after the results.", "values": {"band_gap_eV": 0.0}, "structure": {"cell": {"a": 3.749, "c": 3.858}, "sites": [["Fe", "1a", 0, 0, 0], ["Ni", "2e", 0, 0.5, 0.5], ["Rh", "1c", 0.5, 0.5, 0], ["N", "1b", 0, 0, 0.5]], "relaxed_in": "r²SCAN", "starting_structure": "a calculated one from the Alexandria database"}, "ground_state": {"method": "r²SCAN", "program": "dft", "energy_above_hull_meV_per_atom": 59, "band_gap_eV": 0.0, "magnetic_order": "ferromagnetic"}, "notes_on_the_results": {"notes": ["Neither spin has a gap at the Fermi level in HSE06.", "The remaining notes are on the crystal's structure and ground state.", "The ground state leaves out spin–orbit coupling, which is strong on Rh, and can change or remove the moments, and with them the order and any gap."]}, "run_times": {"this_property": ["HSE06 single point with band energies, 2 runs (5 atoms, 250 k-points, bands at 11 k-points, spin-polarised): 14 to 45 s each on 16 vCPUs.", "PBEsol+U single point, 2 runs (5 atoms, 54 k-points, spin-polarised): 7 to 8 s each on 4 vCPUs (Intel Xeon).", "PBEsol+U search for the lowest filling of the orbitals (5 atoms, 54 k-points, spin-polarised, light settings): 48 s on 4 vCPUs (Intel Xeon).", "Together these used 20 vCPU-minutes."]}}